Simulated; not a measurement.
{"formula": "Cu3MgFe4O12", "space_group": "Im-3", "property": "magnetic ground state among collinear orders", "method": {"name": "r²SCAN+U (U = 3 eV on Cu and 2.5 eV on Fe)", "program": "dft", "known_error": "On oxides and halides with a U in our tests, it told rightly whether a magnet has a net moment or is an antiferromagnet in 158 of 184, missed measured ordered moments by 0.3 μB on average, and gave an order to 10 of 11 that really have none. Its competing phases and elements may have used any of our builds. Put on one zero, their energies agreed within 0.13 meV per atom in nine of ten, but about one magnetic run in fifty ended in another state."}, "notes": ["The moments are spins alone, and a site's is that within a sphere whose radius is about 0.4 of its atom's shortest bond.", "The polarisation is averaged over about 0.1 eV."], "caution": "Some of these results are doubtful; see the notes after them.", "structure": {"cell": {"a": 7.309}, "sites": [["Cu", "6b", 0, 0.5, 0.5], ["Mg", "2a", 0, 0, 0], ["Fe", "8c", 0.25, 0.25, 0.25], ["O", "24g", 0, 0.168, 0.3096]], "relaxed_in": "r²SCAN+U (U = 3 eV on Cu and 2.5 eV on Fe)", "starting_structure": "a calculated one from the Alexandria database"}, "values": {"magnetic_order": "ferrimagnetic", "kind_of_order_is_decided_in_this_method": true, "net_moment_μB_per_formula_unit": 9.0, "magnetisation_T": 0.54, "site_moments_μB": {"Cu": 0.09, "Fe": [3.78, -3.89], "O": [0.09, 0.0]}, "spin_polarisation_at_fermi_level_percent": 100, "whole_band_gap_of_the_insulating_spin_eV": 0.47, "list_of_orders": [{"order": "the ground state's order (spins opposed in half of the Fe–Fe pairs at 3.66 Å and half at 5.17 Å)", "energy_meV_per_magnetic_atom": -39}, {"order": "spins opposed in 2/3 of the Fe–Fe pairs at 3.66 Å and 2/3 at 5.17 Å", "energy_meV_per_magnetic_atom": -31}, {"order": "spins opposed in 1/3 of the Fe–Fe pairs at 3.66 Å and 2/3 at 5.17 Å", "energy_meV_per_magnetic_atom": -26}, {"order": "spins opposed in all of the Fe–Fe pairs at 3.66 Å and none at 5.17 Å", "energy_meV_per_magnetic_atom": -18.8}, {"order": "parallel spins", "energy_meV_per_magnetic_atom": 0}]}, "ground_state": {"method": "r²SCAN+U", "program": "dft", "energy_above_hull_meV_per_atom": 140}, "notes_on_the_results": {"notes": ["By their coarse meshes of k-points, the list's energies can be several meV off.", "Spins are opposed in half of the Fe–Fe pairs at 3.65 Å and in half at 5.17 Å.", "This is the lowest state found from 15 collinear starts. The list's distances and energies, per Fe, are from rougher runs with fewer k-points, on the structure relaxed from parallel spins. With the two compared states relaxed and with the full k-points, this state lies 43 meV per Fe below parallel spins. The list leaves out further states, from −11.4 up.", "In its magnetic order, a distortion strains the crystal by up to 0.4% and shifts atoms by up to 0.03 Å, which is averaged out in the structure that is given. Before that averaging, 3/4 of Fe has 6 O (2 at 1.95, 2 at 1.97 and 2 at 1.98 Å) and 1/4 has 6 O at 1.99 Å.", "The electrons with a U may settle in several states, and this is the lowest that a search found in this cell.", "It is a half-metal, with its gap in the minority spin.", "The crystal comes out as a metal with its U, which suits insulators: a U favours moments, and an order of charges or orbitals that would open a gap can be missed."]}}